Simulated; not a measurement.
{"formula": "WCrB2", "space_group": "Amm2", "property": "magnetocrystalline anisotropy and orbital moments", "method": {"name": "r²SCAN with spin–orbit coupling, in the projected form, by second variation, summed by tetrahedra", "program": "dft", "known_error": "On 20 ferromagnetic metals in our tests, given their measured structures and orders, it had the measured easy direction for 16 and the anisotropy constant within a factor of two for 10, but another order can reverse its sign. r²SCAN has no unique form for spins that can tilt. On 60 random magnets with small cells, in the DFT code but with smearing, older PAW data and coarser k-meshes, the spin–orbit part in its multicollinear form, which we trust less, differed from the projected form's by a median of 21%, and had the other sign for 6. In the projected form, second variation came within 10% of self-consistent runs for 56 of the 58 of those that had both."}, "notes": ["In the calculated order, spins are opposed in all of the Cr–Cr pairs at 3.00 Å and in none at 3.13 Å. The real crystal's pattern can be another.", "With so heavy an element, second variation can be a third off a self-consistent result.", "The anisotropy is for 0 K, and includes the dipolar energy. We haven't tested the orbital moments against measurements.", "An element's sites are numbered as they come in the structure.", "The remaining notes are on the crystal's structure and ground state.", "r²SCAN puts the magnetic metals Cr, Fe and Co too low in energy beside many of their compounds, so one that has been made can seem unstable, most of all where that element is among its competing phases.", "r²SCAN can give a metal moments that are too large, or that the real one lacks, and can choose the wrong order."], "structure": {"cell": {"a": 2.997, "b": 3.134, "c": 8.119}, "sites": [["W", "2a", 0, 0, 0], ["Cr", "2b", 0.5, 0, 0.2907], ["B", "2a", 0, 0, 0.7146], ["B", "2b", 0.5, 0, 0.5891]], "relaxed_in": "r²SCAN", "starting_structure": "a calculated one from the Materials Project"}, "values": {"anisotropy_constant_MJ_per_m3": 4.19, "anisotropy_energy_meV_per_magnetic_atom": 1.0, "easy_axis": "a", "hard_axis": "b", "direction_is_clear_of_the_k_point_error": true, "orbital_moments_μB": {"spins along a": {"Cr": 0.034}, "spins along c": {"Cr": 0.01}}}, "ground_state": {"method": "r²SCAN", "program": "dft", "energy_above_hull_meV_per_atom": 2, "magnetic_order": "antiferromagnetic"}, "notes_on_the_results": {"notes": ["Spin–orbit coupling is added to the collinear state by second variation. In r²SCAN the spin moments within atomic spheres are Cr ±1.54, B2 ±0.03 μB.", "The easiest direction is a. Spins along c cost 1.00 meV per magnetic atom more, and along b, the hardest, 1.52. The barrier between the first two is K = 4.19 MJ/m³, to within about 0.20 from the k-points and how they are summed.", "In meV per magnetic atom, the energy along c less that along a is made of +0.92 from spin–orbit coupling in second variation with smearing, +0.10 from removing the smearing and −0.02 from the dipolar fields between the atoms (without a sample's shape). Half the change in each element's spin–orbit energy is W +0.94, Cr −0.04, B +0.00. That splits what two elements cause together equally between them, and would add up to the first part if second order were exact.", "Orbital moments are means over a site's atoms, projected on orthogonalised (Löwdin) atomic orbitals, in second variation, and positive where parallel to the atom's spin.", "The dipolar part is summed over the spin density of the run without spin–orbit coupling. It leaves out each atom's field on itself, taking an atom to be all the points that lie nearest to it.", "In its projected form, r²SCAN sees the spin density only along the direction that is being tested, so a tilt of the spins away from that direction has no exchange field.", "The finest k-mesh has 6,048 points. The directions' energies are summed on it by tetrahedra, which have no smearing but converge more slowly with the k-mesh. The density, the spin and orbital moments and the elements' shares have a Gaussian smearing of 0.1 eV. The PAW data and the cutoff, of 528 eV, are the defaults of the DFT code."]}, "run_times": {"this_property": ["r²SCAN single point (8 atoms, 756 k-points, spin-polarised): 33 s on 4 vCPUs (Intel Xeon).", "NumPy and SciPy, dipolar sum over the spin density: 4 s on 4 vCPUs (Intel Xeon).", "r²SCAN single point with force-theorem magnetic anisotropy, continued from the converged state (8 atoms, 756 k-points, 6,048-point k-mesh for the non-self-consistent bands, spin-polarised): 5.7 min on 4 vCPUs (Intel Xeon).", "Together these used 25 vCPU-minutes."]}}